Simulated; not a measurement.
{"formula": "CaAl3Si", "space_group": "I4mm", "property": "relaxed structure and formation energy", "method": {"name": "r²SCAN", "program": "dft", "known_error": "On alloys and other crystals with few anions or none in our tests, it missed measured formation enthalpies by 0.05 eV per atom and volumes by 1.5% on average. Its competing phases and elements may have used any of our builds. Put on one zero, their energies agreed within 0.13 meV per atom in nine of ten, but about one magnetic run in fifty ended in another state."}, "notes": ["The hull is built from a list of measured and predicted phases of these elements, in the same method. Most of those were relaxed by a learned potential and then loosely by DFT, which in a few left the potential's cell as it was.", "The states at the Fermi level are averaged over about 0.1 eV.", "A label such as Al1 counts that element's sites, in the structure's order.", "The formation energy is relative to fcc Ca, fcc Al and diamond Si.", "Our list of phases has no other structure of this formula, so none was compared."], "structure": {"cell": {"a": 4.33, "c": 10.682}, "sites": [["Ca", "2a", 0, 0, 0], ["Al", "2a", 0, 0, 0.3808], ["Al", "4b", 0, 0.5, 0.2441], ["Si", "2a", 0, 0, 0.6136]], "relaxed_in": "r²SCAN", "before_relaxation": {"source": "a calculated one from the Alexandria database", "space_group": "Cm", "cell": {"a": 5.997, "b": 6.009, "c": 6.266, "beta": 117.42}, "sites": [["Ca", "2a", 0, 0, 0], ["Al", "2a", 0.3843, 0, 0.7697], ["Al", "4b", 0.4969, 0.2522, 0.4916], ["Si", "2a", 0.611, 0, 0.2188]]}}, "values": {"formation_energy_eV_per_atom": -0.222, "energy_above_hull_meV_per_atom": 64, "cohesive_energy_eV_per_atom": 3.73, "band_gap_eV": 0.0, "states_at_fermi_level_per_eV_per_atom": 0.44, "unenhanced_sommerfeld_coefficient_mJ_per_K2_per_mol_of_atoms": 1.03, "density_g_per_cm3": 2.47, "volume_Å3_per_atom": 20.02, "magnetic_order": "none", "dimensions_of_bonding": 3, "is_polar": true, "nearest_neighbours_Å": {"Al–Si": 2.49, "Ca–Si": 3.29}, "neighbours": {"Ca": "4 Si at 3.29 Å and 12 Al (4 at 3.32, 4 at 3.39 and 4 at 3.49 Å)", "Al1": "1 Si at 2.49 Å, 4 Al at 2.61 Å and 4 Ca at 3.32 Å", "Al2": "2 Si at 2.58 Å, 6 Al (2 at 2.61 and 4 at 3.06 Å) and 4 Ca (2 at 3.39 and 2 at 3.49 Å)", "Si": "5 Al (1 at 2.49 and 4 at 2.58 Å) and 4 Ca at 3.29 Å"}, "lowest_mixture_of_other_formulas": [{"formula": "CaAl2Si2", "space_group": "P-3m1", "share_of_atoms": 0.5, "formation_energy_eV_per_atom": -0.356, "structure_is_from": "the Materials Project"}, {"formula": "CaAl2", "space_group": "Fd-3m", "share_of_atoms": 0.3, "formation_energy_eV_per_atom": -0.363, "structure_is_from": "the Materials Project"}, {"formula": "Al", "share_of_atoms": 0.2}], "energy_above_that_mixture_meV_per_atom": 64}, "notes_on_the_results": {"notes": ["DFT reaches this structure both by itself and after a learned potential has taken the relaxation's first steps. No distortion of lower symmetry was looked for, except any that an order of spins or orbitals brings, so the crystal may be unstable against one.", "The crystal's relaxation began in space group Cm with 5 atoms in the primitive cell, and ended within 0.03 Å of the higher symmetry of space group I4mm.", "No moments survive from a start with parallel spins."]}, "run_times": {"relaxation_and_ground_state": ["The learned potential PET-MAD, first guess at the structure, which DFT may not use (5 atoms): 13 s on 4 vCPUs (AMD EPYC).", "r²SCAN single point, 4 runs (5 atoms): from 9 s (96 k-points, spin-polarised) to 15 s (360 k-points, spin-polarised, light settings) on 4 vCPUs (AMD EPYC), summing to 44 s.", "r²SCAN relaxation, 2 runs (5 atoms, 6 steps): 9 s (360 k-points) and 9 s (864 k-points) on 16 vCPUs (AMD EPYC).", "r²SCAN relaxation (5 atoms, 144 k-points, 6 steps): 14 s on 4 vCPUs (AMD EPYC).", "r²SCAN single point with band energies (5 atoms, 567 k-points, bands at 612 k-points): 8 s on 16 vCPUs (AMD EPYC).", "Together these used 12 vCPU-minutes."]}}